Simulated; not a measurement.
{"material": "amorphous Si₅₈N₂₉C₈H₅ at 2.353 g/cm³", "nominal_atomic_percent": {"C": 8.0, "H": 5.0, "N": 29.0, "Si": 58.0}, "how_its_cells_were_made": "Learned potentials (NEPs) cooled 6 melts of about 100 atoms (starting temperature 3200 to 3900 K) at 7.1 to 31 K/ps, at the stated density. Of several coolings of each, the amorphous one of lowest energy was annealed by the learned potential PET-MAD. The amorphous ones were 1 from NEP89 and 5 from the NEP fitted to PBEsol. VASP, in r²SCAN+rVV10 without spin, then relaxed each glass's atoms at 0 K. Springs hindered gas molecules from forming while it was hot. The density is an input. So fast a quench leaves far more dangling bonds than a real film has, and the composition may really crystallise or unmix.", "cell": "Number 2 of 6. One cell's values scatter about the glass's.", "atoms_in_the_cell": {"C": 8, "H": 5, "N": 29, "Si": 58}, "structure": {"method": "A learned potential's quench, last relaxed in r²SCAN+rVV10 by our DFT code.", "cubic_cell_side_angstrom": 11.466, "positions_angstrom": {"C": [[2.36, 1.37, 10.69], [4.37, 0.95, 1.6], [2.06, 0.37, 7.49], [9.45, 3.81, 0.65], [6.38, 3.64, 1.24], [6.15, 4.1, 5.93], [1.05, 4.24, 11.39], [2.23, 3.42, 6.61]], "H": [[9.2, 7.6, 11.01], [10.41, 5.55, 10.2], [3.8, 2.12, 8.44], [7.17, 10.18, 6.86], [4.23, 10.3, 8.09]], "N": [[5.07, 2.56, 10.63], [9.17, 0.66, 4.32], [10.67, 2.87, 3.26], [8.3, 4.35, 3.4], [3.81, 7.44, 4.25], [1.69, 11.09, 1.43], [0.02, 0.15, 3.58], [2.67, 0.79, 3.84], [6.89, 2.2, 4.36], [10.74, 6.31, 1.22], [9.27, 3.74, 5.58], [3.85, 4.91, 1.03], [10.87, 10.43, 7.04], [4.35, 3.21, 3.5], [10.91, 8.19, 5.25], [3.74, 10.18, 5.54], [2.13, 2.86, 1.83], [4.59, 9.68, 2.89], [5.63, 5.78, 3.01], [11.33, 1.24, 8.73], [6.88, 11.26, 2.84], [1.69, 5.67, 2.68], [1.82, 9.47, 3.78], [7.92, 6.27, 1.39], [4.39, 1.58, 5.9], [11.24, 1.47, 0.73], [8.6, 1.49, 1.88], [10.61, 5.77, 4.09], [11.13, 1.72, 5.98]], "Si": [[4.05, 9.34, 11.1], [5.48, 6.79, 4.4], [1.24, 2.38, 0.41], [3.51, 9.12, 4.14], [7.58, 7.97, 4.21], [3.3, 2.01, 2.74], [9.97, 2.27, 8.85], [2.21, 4.58, 1.42], [1.38, 0.49, 9.33], [3.03, 1.9, 6.94], [7.77, 0.96, 0.39], [2.36, 6.4, 4.21], [2.01, 8.31, 10.68], [0.01, 11.14, 0.75], [2.76, 5.07, 6.12], [3.13, 0.05, 0.45], [4.03, 0.27, 4.85], [0.11, 6.44, 2.72], [10.93, 9.09, 8.26], [5.32, 2.74, 4.94], [5.11, 5.66, 6.45], [5.01, 5.78, 11.4], [7.99, 4.49, 1.71], [10.08, 9.65, 5.71], [6.25, 3.9, 10.68], [0.45, 10.0, 10.18], [7.64, 3.69, 4.88], [9.31, 7.28, 1.0], [9.69, 6.94, 5.11], [7.42, 10.31, 1.43], [0.92, 4.36, 7.49], [10.0, 10.69, 3.77], [9.63, 9.56, 1.79], [0.18, 0.52, 7.11], [2.73, 6.67, 9.14], [1.92, 4.49, 9.68], [8.56, 2.92, 10.67], [5.69, 1.93, 0.69], [6.21, 4.19, 7.88], [6.8, 6.47, 8.26], [10.35, 3.11, 6.75], [5.18, 11.32, 2.94], [5.01, 4.35, 2.28], [0.76, 8.13, 4.1], [10.71, 1.49, 4.32], [10.05, 2.37, 1.66], [8.99, 7.4, 7.54], [4.9, 7.42, 9.67], [7.83, 1.1, 3.39], [3.05, 10.22, 7.18], [10.8, 4.99, 0.06], [5.41, 8.92, 1.51], [6.26, 6.74, 1.65], [1.73, 8.42, 8.05], [3.52, 2.64, 9.93], [9.89, 4.24, 4.01], [7.9, 9.04, 6.23], [1.58, 11.09, 3.17]]}}, "density": {"method": "It's an input.", "g_per_cm3": 2.35}, "pressure": {"method": "The static pressure at that density, in r²SCAN+rVV10 by our DFT code.", "known_error": "It was within 1.5 GPa of VASP's in 19 films. It depends on the quench, and isn't a prediction of a deposited film's stress.", "gpa": -2.4}, "thermal_conductivity": {"method": "Calculated by the harmonic theory of Allen and Feldman, in r²SCAN+rVV10 without spin, by our plane-wave PAW DFT code. That relaxed the cell's atoms again at its volume, to 0.003 eV/Å, and found its force constants by perturbation theory, at 500 eV and the k-point (¼, ¼, ¼). They were interpolated to 4×4×4 wavevectors. The long-ranged forces of the Born charges are left out in this cell, where the filled and empty levels at that k-point, which may be a defect's, lie within 0.5 eV, and the levels there are smeared by 0.05 eV. A mode's diffusivity sums its couplings to the others by the heat flux, and we gave that sum's delta function a Gaussian's standard deviation of 1.5 meV, which is four spacings of the lower half of the modes. The modes have Bose–Einstein statistics, and the structure is frozen at every temperature. Anharmonicity, the long free paths of sound waves, any electrons' heat and a film's interfaces are left out.", "known_error": "It failed its check, and can read far too low. For 17 films of silicon nitride, silicon and carbon at room temperature, it gave a median 0.7 of the measured value, and 0.4 to 1.0 for eight in ten. It told them apart no better than one constant does. Hydrogenated silicon came out at a third of the measured value, and a bulk diamond-like carbon at under a tenth. Three carbon films read 0.8 to 1.5 at room temperature, and 0.4 to 0.9 at 100 K.", "cautions": ["Some of these results are doubtful; see the notes after them."], "at_300_k_w_per_m_k": 0.749, "along_x_y_and_z_at_300_k_w_per_m_k": [0.908, 0.752, 0.586], "by_temperature_w_per_m_k": {"100 K": 0.349, "150 K": 0.514, "200 K": 0.624, "250 K": 0.698, "300 K": 0.749, "400 K": 0.811, "500 K": 0.845, "600 K": 0.865}, "notes_on_the_results": {"cautions": ["In this cell, halving or doubling the Gaussian changes the value at 100 K by 10%."]}}, "run_times": ["r²SCAN+rVV10 relaxation, perturbation theory and Allen–Feldman sums in our DFT code (100 atoms): 628 s on 16 vCPUs (AMD EPYC)."]}